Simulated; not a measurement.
{"formula": "CuZnCl3", "space_group": "C2/m", "property": "effective masses", "method": {"name": "r²SCAN+rVV10 without spin–orbit coupling or phonons, as the bare bands' conductivity masses, averaged over each edge's carriers at 300 K", "program": "The DFT code and BoltzTraP2 26.3.1"}, "notes": ["The layers lie in the ab plane.", "A carrier's mass is the harmonic mean over directions.", "The distance to the next band is the least at one k-point, among the states within 0.1 eV of the edge.", "Values are capped at 50 mₑ. A heavier mass is only rough, and the interpolation's noise can make it far too light.", "Coordinates of k are in the reciprocal axes of the conventional cell.", "The remaining notes are on the crystal's structure and ground state.", "r²SCAN binds monovalent Cu in halides too weakly against divalent Cu and the metal, by 0.3 to 0.5 eV for each Cu atom in our tests against measurement. So it makes the real CuCl, CuBr and CuI unstable, and halides with less Cu too stable.", "r²SCAN+rVV10 puts Cu's and Ag's filled d levels too high, so such a compound's gap is typically 1 to 2 eV too narrow, and can close."], "caution": "Some of these results are doubtful; see the notes after them.", "structure": {"cell": {"a": 12.386, "b": 3.682, "c": 9.845, "beta": 95.9}, "sites": [["Cu", "4i", 0.1857, 0, 0.326], ["Zn", "4i", 0.4175, 0, 0.2109], ["Cl", "4i", 0.1353, 0, 0.9149], ["Cl", "4i", 0.3562, 0, 0.4178], ["Cl", "4i", 0.3958, 0, 0.7701]], "relaxed_in": "r²SCAN+rVV10", "starting_structure": "a calculated one from the Alexandria database"}, "values": {"electron_mass_mₑ": 0.41, "electron_masses_by_direction_mₑ": {"along b": 0.34, "at 10° from [101]": 0.4, "at 23° from [10−1]": 0.5}, "electron_mass_within_layers_mₑ": 0.38, "electron_density_of_states_mass_mₑ": 0.4, "effective_density_of_conduction_states_at_300_K_per_cm3": 6.4e+18, "conduction_bottom_at": "Γ", "distance_to_the_next_conduction_band_eV": 1.06, "hole_mass_mₑ": 4.6, "hole_masses_by_direction_mₑ": {"along b": 1.6, "normal to the bc plane": 35, "along c": "over 50"}, "hole_mass_within_layers_mₑ": 3.1, "hole_density_of_states_mass_mₑ": 7.3, "effective_density_of_valence_states_at_300_K_per_cm3": 5e+20, "valence_top_at": "zone-boundary point k = (1, 0, 0)", "distance_to_the_next_valence_band_eV": 0.08}, "ground_state": {"method": "r²SCAN+rVV10", "program": "dft", "energy_above_hull_meV_per_atom": 60, "magnetic_order": "none"}, "notes_on_the_results": {"notes": ["Holes, whose edge lies at the zone-boundary point k = (1, 0, 0): 1.61 mₑ along b, 34.6 normal to the bc plane and 200 along c, with a harmonic mean of 4.59. Within the layers the mass runs from 1.61 mₑ along b to 35.0 along a, with a harmonic mean of 3.08. Their density-of-states mass, with all bands and valleys, is 7.31 mₑ. At the edge's own wavevector, the next band lies 0.10 eV lower. Among the states within 0.1 eV of the edge, that vertical distance falls to about 0.08 eV.", "The gap of these bands, 1.86 eV, is well under HSE06's with spin–orbit coupling, 3.28, so their edges may be other states than the real ones, or have other shapes."], "on_the_method": {"known_error": "We have no test on bands as narrow as its holes', whose masses depend strongly on the functional, and whose real carriers often hop as small polarons."}}, "run_times": {"this_property": ["r²SCAN+rVV10 single point with band energies, 6 runs (10 atoms, 40 k-points): from 6 s (bands at 58 k-points) to 14 s (bands at 320 k-points) on 16 vCPUs (Intel Xeon), summing to 60 s.", "BoltzTraP2, band interpolation and Boltzmann transport (10 atoms, 4 bands, 532 irreducible k-points): 23 s on 4 vCPUs (Intel Xeon).", "Together these used 18 vCPU-minutes."]}}